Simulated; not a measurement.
{"material": "amorphous SiO₂ on monolayer MoS₂", "family": "amorphous insulators on monolayer channels", "design": {"channel": "MoS2", "host": "Si", "guest": null, "share": 0.4, "nitrogen": 0}, "what": "one periodic stack of amorphous SiO₂ and monolayer MoS₂, with two interfaces", "formula": "Mo12H8O88S24Si42", "method": "A stack is periodic, with one perfect trigonal prismatic sheet of 12 formula units between the two faces of a film of the insulator. The film was melted and quenched alone by the learned potential PET-MAD, with every mass set to 25 u, and four hydrogens on each face, which extra anions balance (two H₂O in an oxide). Restraints kept it within 21 Å, the anions apart, and each hydrogen on an anion near its face. That potential, with D3's dispersion, laid the sheet on the film and set the stack's height. Then r²SCAN+rVV10 relaxed its atoms for up to about eight steps at Γ, and r²SCAN at one other k-point lined up the sheet and the film's middle by the potentials at their atoms. The insulator's edges are medians over 6 cells of the glass alone, which PET-MAD quenched and r²SCAN relaxed. They are from PBE0 with 1/ε∞ of exact exchange, in one snapshot of PET-MAD's zero-point and 300 K vibrations. The sheet is cut from the 2H crystal, as r²SCAN+rVV10 relaxes that. Its edges are the free sheet's in HSE06, each moved as spin–orbit coupling moves r²SCAN's. The code is our DFT code, but for the crystal, the spin–orbit shifts and the glass's ε∞, which are VASP's.", "check_against_measurements": {"summary": "This method failed its check, against 20 barriers for holes by photoemission on MoS₂ and WS₂ of one or more layers. A change of insulator was 1.31 eV off (root mean square), where 0.5 was allowed and predicting no change gives 1.28. The values were 1.0 eV off, and the worst, one each of TiO₂ and ZnO, 2.5 eV. Three changes of channel on silica were 0.95 eV off, against 0.57. Six conduction edges by internal photoemission were from 0.4 eV too low to 1.4 eV too high. These figures are from before hydrogen was tethered to the anions in the melt. The channel's gap, which the barrier for electrons subtracts, is unchecked, as are the density, the permittivity and the bonds.", "properties": {}}, "caveats": ["The barriers rest on the dipoles of the film's faces, which the potential and the assumed amount of hydrogen set, and the standard errors leave that out. The potential feels no long-range field, and nothing keeps a film unpolarised. So a stack's barriers are for the film's middle, between faces whose own can differ by 2 eV. An insulator that is grown on a sheet may meet it quite differently, and its screening of the sheet's gap isn't included.", "A stack has a gap if r²SCAN gives it over 0.3 eV at its one k-point. The others are averaged in, and the mean is unsound if they are the majority.", "By our own rule, a cell is partly crystallised if its cations' strongest Bragg peak is over half a perfect crystal's. Glassy ones have 0.15 to 0.4 of it, and some lie between.", "The hybrid's gaps of these glasses can miss those of real films by about 2 eV either way. Silica's is 9.9 eV against a measured 8.9 (Afanas'ev and Stesmans, 2000).", "The quick quench leaves defects in some films, such as molecules of water, or silicon with under four anions."], "against_photoemission": "In this design's mean, the insulator's conduction edge over the channel's valence edge is 1.62 eV above one group's measured value. In this design's estimate for four sheets, against channels of more than one layer, the insulator's conduction edge over the channel's valence edge is 1.18 eV above one group's measured value.", "this_stack": {"electron_barrier_ev": null, "hole_barrier_ev": 2.724, "r2scan_gap_at_one_k_point_ev": 0.039}, "mean_of_all_stacks": {"electron_barrier_ev": null, "hole_barrier_ev": 4.207, "percent_with_a_gap": 75.0}, "partly_crystallised": false, "strongest_bragg_peak_of_the_cations": 0.263, "closest_pair_across_without_hydrogen": {"atoms": "S–Si", "angstrom": 2.27}, "hydrogens_on_no_anion": 0, "quench_ps": 14.1, "structure_from_learned_potential": {"lattice_angstrom": [[11.0, 0.0, 0.0], [-5.5, 9.526, 0.0], [0.0, 0.0, 26.805]], "sites_fractional": [["Mo", 0.1663, 0.6667, 0.049], ["S", 0.8325, 0.3346, 0.9903], ["S", 0.8338, 0.3347, 0.1065], ["Mo", 0.3287, 0.9988, 0.0485], ["S", 0.9991, 0.6654, 0.9903], ["S", 0.9978, 0.6682, 0.1053], ["Mo", 0.1608, 0.1641, 0.0473], ["S", 0.8266, 0.8303, 0.9913], ["S", 0.8358, 0.8385, 0.1072], ["Mo", 0.3296, 0.497, 0.0512], ["S", 0.996, 0.1662, 0.9896], ["S", 0.9976, 0.1668, 0.1059], ["Mo", 0.4979, 0.8359, 0.0503], ["S", 0.1687, 0.5006, 0.9912], ["S", 0.1619, 0.4986, 0.1076], ["Mo", 0.4945, 0.3314, 0.0501], ["S", 0.1628, 0.9984, 0.9894], ["S", 0.1615, 0.9994, 0.1055], ["Mo", 0.6665, 0.6671, 0.0518], ["S", 0.3314, 0.3349, 0.9911], ["S", 0.3231, 0.3244, 0.1069], ["Mo", 0.8314, 0.0008, 0.0487], ["S", 0.4991, 0.6652, 0.995], ["S", 0.4978, 0.6622, 0.1128], ["Mo", 0.6651, 0.1692, 0.0491], ["S", 0.3327, 0.8332, 0.9915], ["S", 0.3297, 0.8346, 0.1076], ["Mo", 0.8331, 0.4995, 0.0482], ["S", 0.4971, 0.1681, 0.991], ["S", 0.4946, 0.1637, 0.1068], ["Mo", 0.9964, 0.8332, 0.0478], ["S", 0.6635, 0.501, 0.9928], ["S", 0.6579, 0.4945, 0.1115], ["Mo", 0.9989, 0.3331, 0.0483], ["S", 0.6639, 0.0016, 0.9922], ["S", 0.6665, 0.004, 0.1072], ["Si", 0.4278, 0.1685, 0.7227], ["O", 0.4607, 0.9149, 0.8295], ["O", 0.7736, 0.0925, 0.5864], ["Si", 0.8389, 0.2101, 0.543], ["O", 0.7749, 0.5045, 0.6246], ["Si", 0.0794, 0.8966, 0.5893], ["O", 0.7931, 0.875, 0.2683], ["O", 0.4075, 0.6929, 0.3595], ["O", 0.382, 0.579, 0.6062], ["O", 0.3799, 0.1442, 0.6649], ["Si", 0.8148, 0.669, 0.6223], ["O", 0.5137, 0.6624, 0.5218], ["O", 0.716, 0.6679, 0.5773], ["Si", 0.9787, 0.8185, 0.4058], ["Si", 0.7166, 0.2802, 0.757], ["O", 0.1975, 0.2101, 0.8434], ["O", 0.7059, 0.0462, 0.2322], ["O", 0.9179, 0.7244, 0.2555], ["O", 0.8577, 0.8389, 0.7899], ["Si", 0.26, 0.1335, 0.8124], ["O", 0.8314, 0.4338, 0.7761], ["Si", 0.6172, 0.0021, 0.6116], ["O", 0.5835, 0.8996, 0.4321], ["Si", 0.3774, 0.2513, 0.5158], ["O", 0.6905, 0.6663, 0.2051], ["Si", 0.9328, 0.574, 0.4792], ["Si", 0.1055, 0.2516, 0.5048], ["Si", 0.2032, 0.3143, 0.3965], ["Si", 0.0071, 0.8584, 0.772], ["O", 0.1414, 0.3944, 0.8652], ["Si", 0.3936, 0.103, 0.6086], ["Si", 0.6495, 0.4647, 0.4519], ["O", 0.3266, 0.2028, 0.7566], ["O", 0.6312, 0.8061, 0.8368], ["Si", 0.9378, 0.9315, 0.6729], ["O", 0.8574, 0.1188, 0.3136], ["Si", 0.6102, 0.117, 0.247], ["Si", 0.289, 0.9572, 0.2646], ["O", 0.0769, 0.5694, 0.4787], ["O", 0.0191, 0.0902, 0.519], ["O", 0.5263, 0.0818, 0.469], ["O", 0.1941, 0.7956, 0.2871], ["O", 0.4545, 0.6293, 0.7027], ["Si", 0.2397, 0.6935, 0.4817], ["O", 0.1736, 0.4491, 0.6728], ["Si", 0.7752, 0.9171, 0.8089], ["O", 0.4216, 0.2316, 0.571], ["O", 0.6305, 0.4858, 0.3923], ["O", 0.2572, 0.6895, 0.6554], ["Si", 0.2458, 0.0639, 0.3613], ["Si", 0.6952, 0.6313, 0.3617], ["O", 0.1129, 0.9109, 0.371], ["Si", 0.0746, 0.7553, 0.243], ["Si", 0.8686, 0.474, 0.5843], ["Si", 0.7696, 0.7204, 0.2594], ["Si", 0.182, 0.5435, 0.8432], ["O", 0.3637, 0.4441, 0.4092], ["O", 0.0092, 0.4939, 0.6101], ["O", 0.0642, 0.6231, 0.2129], ["O", 0.54, 0.8505, 0.5858], ["O", 0.01, 0.3041, 0.5338], ["O", 0.6432, 0.2464, 0.2096], ["O", 0.781, 0.8616, 0.5117], ["O", 0.7734, 0.1283, 0.4903], ["O", 0.0349, 0.9178, 0.715], ["Si", 0.7608, 0.0556, 0.7111], ["Si", 0.479, 0.7866, 0.8493], ["O", 0.6956, 0.6128, 0.4787], ["O", 0.647, 0.7358, 0.3844], ["Si", 0.4762, 0.0563, 0.8068], ["O", 0.9867, 0.7429, 0.6141], ["Si", 0.8338, 0.0371, 0.2602], ["O", 0.4433, 0.0057, 0.2426], ["O", 0.6074, 0.9339, 0.3368], ["Si", 0.5616, 0.5596, 0.1715], ["Si", 0.6739, 0.6984, 0.5237], ["Si", 0.1021, 0.5466, 0.6605], ["O", 0.1362, 0.9684, 0.8047], ["O", 0.1019, 0.2625, 0.4444], ["O", 0.0277, 0.8719, 0.5312], ["O", 0.512, 0.3464, 0.4801], ["O", 0.8635, 0.7223, 0.365], ["O", 0.2982, 0.0965, 0.489], ["O", 0.6349, 0.9899, 0.6704], ["O", 0.44, 0.4567, 0.2093], ["O", 0.2742, 0.8497, 0.4629], ["O", 0.3868, 0.1122, 0.8381], ["O", 0.0047, 0.5565, 0.7029], ["O", 0.8051, 0.7693, 0.6646], ["Si", 0.6551, 0.0656, 0.4482], ["Si", 0.9458, 0.9342, 0.4996], ["O", 0.2696, 0.3128, 0.5197], ["O", 0.2065, 0.1869, 0.3682], ["O", 0.3093, 0.6317, 0.4445], ["O", 0.3024, 0.7051, 0.5366], ["O", 0.3512, 0.6384, 0.8326], ["O", 0.1697, 0.9181, 0.2195], ["O", 0.641, 0.1793, 0.8051], ["Si", 0.3624, 0.0189, 0.4557], ["O", 0.6523, 0.1749, 0.3039], ["O", 0.788, 0.32, 0.5585], ["O", 0.5946, 0.2889, 0.7248], ["O", 0.4748, 0.7935, 0.9106], ["O", 0.4216, 0.0302, 0.7487], ["O", 0.0276, 0.9893, 0.6209], ["Si", 0.5596, 0.8158, 0.3796], ["O", 0.7292, 0.1538, 0.3969], ["O", 0.7187, 0.9687, 0.7622], ["O", 0.7883, 0.4457, 0.4551], ["O", 0.137, 0.624, 0.8854], ["Si", 0.3125, 0.5579, 0.3939], ["O", 0.8987, 0.5792, 0.5371], ["O", 0.1691, 0.4292, 0.3675], ["O", 0.8717, 0.0421, 0.8474], ["O", 0.668, 0.6108, 0.3014], ["Si", 0.9863, 0.5608, 0.7625], ["O", 0.5225, 0.0744, 0.6015], ["O", 0.7942, 0.2142, 0.7231], ["O", 0.3649, 0.0718, 0.3984], ["O", 0.1051, 0.5434, 0.7912], ["O", 0.9585, 0.9292, 0.4393], ["O", 0.2468, 0.964, 0.5921], ["Si", 0.334, 0.5892, 0.6639], ["O", 0.9751, 0.1136, 0.2266], ["O", 0.8906, 0.0439, 0.6876], ["O", 0.9814, 0.7121, 0.4455], ["Si", 0.4302, 0.6979, 0.5643], ["O", 0.2983, 0.0728, 0.3039], ["Si", 0.716, 0.1023, 0.3403], ["O", 0.9966, 0.7076, 0.777], ["H", 0.7413, 0.3148, 0.2065], ["H", 0.3537, 0.3824, 0.1954], ["H", 0.0277, 0.0655, 0.2236], ["H", 0.0196, 0.6034, 0.1806], ["H", 0.9737, 0.0964, 0.844], ["H", 0.5594, 0.874, 0.9224], ["H", 0.1284, 0.7006, 0.8721], ["H", 0.1738, 0.3241, 0.8539]]}, "structure_after_r2scan": {"lattice_angstrom": [[11.0, 0.0, 0.0], [-5.5, 9.526, 0.0], [0.0, 0.0, 26.805]], "sites_fractional": [["Mo", 0.1697, 0.6661, 0.0435], ["S", 0.8359, 0.3346, 0.9851], ["S", 0.8368, 0.3335, 0.1019], ["Mo", 0.3338, 0.999, 0.0433], ["S", 0.0012, 0.6646, 0.985], ["S", 0.0021, 0.6676, 0.1003], ["Mo", 0.1661, 0.1646, 0.0424], ["S", 0.8309, 0.8311, 0.9855], ["S", 0.8399, 0.8382, 0.1021], ["Mo", 0.3351, 0.4982, 0.0466], ["S", 1.0, 0.1658, 0.9843], ["S", 0.0011, 0.1658, 0.1013], ["Mo", 0.5013, 0.8343, 0.0449], ["S", 0.1728, 0.4995, 0.9862], ["S", 0.1657, 0.4989, 0.1028], ["Mo", 0.499, 0.3316, 0.0452], ["S", 0.1678, 0.999, 0.984], ["S", 0.1663, 0.9985, 0.1008], ["Mo", 0.6691, 0.6669, 0.0464], ["S", 0.3358, 0.3354, 0.9858], ["S", 0.328, 0.325, 0.1024], ["Mo", 0.834, 0.0001, 0.0436], ["S", 0.5018, 0.6652, 0.9888], ["S", 0.5036, 0.6614, 0.1086], ["Mo", 0.668, 0.1686, 0.0441], ["S", 0.3369, 0.8327, 0.9855], ["S", 0.3329, 0.8334, 0.1024], ["Mo", 0.8355, 0.4994, 0.0435], ["S", 0.5009, 0.1679, 0.9855], ["S", 0.4985, 0.1629, 0.1022], ["Mo", 0.0006, 0.8329, 0.0427], ["S", 0.6667, 0.5005, 0.9874], ["S", 0.6615, 0.4964, 0.1064], ["Mo", 0.0026, 0.333, 0.0433], ["S", 0.6662, 0.0007, 0.9866], ["S", 0.6692, 0.0031, 0.1025], ["Si", 0.4164, 0.1614, 0.7247], ["O", 0.4302, 0.8673, 0.8157], ["O", 0.7821, 0.1086, 0.5881], ["Si", 0.8459, 0.2203, 0.5427], ["O", 0.7771, 0.509, 0.6242], ["Si", 0.0879, 0.9027, 0.5923], ["O", 0.7926, 0.8797, 0.2668], ["O", 0.4095, 0.6978, 0.3612], ["O", 0.4067, 0.6268, 0.6165], ["O", 0.371, 0.1551, 0.667], ["Si", 0.8215, 0.6747, 0.6231], ["O", 0.5172, 0.6698, 0.5272], ["O", 0.7264, 0.6802, 0.5784], ["Si", 0.9858, 0.8289, 0.4075], ["Si", 0.7038, 0.2597, 0.7593], ["O", 0.2274, 0.2081, 0.8552], ["O", 0.7119, 0.0555, 0.2315], ["O", 0.9262, 0.7372, 0.2541], ["O", 0.8418, 0.8186, 0.7907], ["Si", 0.2557, 0.1138, 0.8181], ["O", 0.82, 0.4111, 0.781], ["Si", 0.6244, 0.0168, 0.6117], ["O", 0.5894, 0.906, 0.4328], ["Si", 0.3832, 0.2576, 0.517], ["O", 0.6965, 0.669, 0.2037], ["Si", 0.9368, 0.5804, 0.4796], ["Si", 0.1114, 0.2581, 0.5068], ["Si", 0.2117, 0.3209, 0.3992], ["Si", 0.9956, 0.8435, 0.7763], ["O", 0.1013, 0.3528, 0.8659], ["Si", 0.3983, 0.115, 0.6119], ["Si", 0.6524, 0.4729, 0.4525], ["O", 0.3148, 0.1855, 0.7623], ["O", 0.5868, 0.7431, 0.8235], ["Si", 0.9443, 0.9302, 0.6771], ["O", 0.8567, 0.12, 0.3146], ["Si", 0.6186, 0.1288, 0.2462], ["Si", 0.2986, 0.9723, 0.2655], ["O", 0.0793, 0.5728, 0.4771], ["O", 0.0234, 0.0979, 0.5228], ["O", 0.5316, 0.0853, 0.4725], ["O", 0.2036, 0.8084, 0.2857], ["O", 0.4391, 0.6678, 0.7159], ["Si", 0.2416, 0.6957, 0.4837], ["O", 0.1836, 0.469, 0.6757], ["Si", 0.7365, 0.8727, 0.8069], ["O", 0.4291, 0.2401, 0.5723], ["O", 0.6372, 0.497, 0.3928], ["O", 0.2402, 0.7036, 0.66], ["Si", 0.2557, 0.071, 0.364], ["Si", 0.7031, 0.6417, 0.3617], ["O", 0.1208, 0.9186, 0.3726], ["Si", 0.0848, 0.7741, 0.242], ["Si", 0.8717, 0.4791, 0.5842], ["Si", 0.7751, 0.7273, 0.2584], ["Si", 0.1497, 0.5102, 0.8491], ["O", 0.3713, 0.4517, 0.4122], ["O", 0.0065, 0.4922, 0.6125], ["O", 0.0806, 0.6501, 0.2084], ["O", 0.5392, 0.882, 0.5766], ["O", 0.017, 0.3145, 0.5343], ["O", 0.6543, 0.2569, 0.2078], ["O", 0.7858, 0.8691, 0.5121], ["O", 0.7815, 0.1348, 0.4905], ["O", 0.0343, 0.9069, 0.72], ["Si", 0.7568, 0.0422, 0.7115], ["Si", 0.4576, 0.7564, 0.8458], ["O", 0.6941, 0.6185, 0.4803], ["O", 0.6525, 0.7461, 0.3825], ["Si", 0.4583, 0.0207, 0.8017], ["O", 0.994, 0.747, 0.6162], ["Si", 0.8368, 0.0434, 0.2604], ["O", 0.4509, 0.0195, 0.2422], ["O", 0.6035, 0.9409, 0.3371], ["Si", 0.5693, 0.5607, 0.1702], ["Si", 0.6778, 0.707, 0.5254], ["Si", 0.0948, 0.5502, 0.6637], ["O", 0.1125, 0.9585, 0.8124], ["O", 0.1079, 0.2654, 0.4464], ["O", 0.033, 0.8802, 0.5345], ["O", 0.5156, 0.3505, 0.48], ["O", 0.8709, 0.7358, 0.366], ["O", 0.3027, 0.1017, 0.4909], ["O", 0.6403, 0.9738, 0.6676], ["O", 0.4484, 0.4506, 0.2062], ["O", 0.2784, 0.8538, 0.4664], ["O", 0.3716, 0.0694, 0.8377], ["O", 0.9894, 0.5415, 0.7069], ["O", 0.8097, 0.7707, 0.6667], ["Si", 0.6599, 0.0715, 0.4494], ["Si", 0.9522, 0.9425, 0.5022], ["O", 0.2758, 0.3194, 0.5213], ["O", 0.2179, 0.195, 0.371], ["O", 0.3169, 0.6384, 0.4472], ["O", 0.2955, 0.6981, 0.5395], ["O", 0.3199, 0.6059, 0.8505], ["O", 0.1784, 0.9402, 0.2214], ["O", 0.6239, 0.1448, 0.8039], ["Si", 0.3679, 0.0228, 0.4587], ["O", 0.6587, 0.1851, 0.3033], ["O", 0.7914, 0.3289, 0.5558], ["O", 0.5839, 0.2776, 0.7297], ["O", 0.5099, 0.8249, 0.902], ["O", 0.4067, 0.0151, 0.744], ["O", 0.0383, 0.9932, 0.6264], ["Si", 0.5622, 0.8233, 0.3798], ["O", 0.7287, 0.1598, 0.3974], ["O", 0.7075, 0.9515, 0.7618], ["O", 0.7909, 0.4539, 0.4561], ["O", 0.0847, 0.5752, 0.8901], ["Si", 0.3182, 0.5638, 0.3964], ["O", 0.9085, 0.5889, 0.538], ["O", 0.1757, 0.4339, 0.3703], ["O", 0.7946, 0.9749, 0.8566], ["O", 0.6777, 0.6184, 0.3012], ["Si", 0.9729, 0.5434, 0.7667], ["O", 0.5354, 0.0976, 0.612], ["O", 0.7815, 0.1982, 0.7234], ["O", 0.3728, 0.0741, 0.401], ["O", 0.0936, 0.5267, 0.7948], ["O", 0.9698, 0.9411, 0.4418], ["O", 0.2566, 0.9723, 0.5937], ["Si", 0.3341, 0.6222, 0.6705], ["O", 0.9793, 0.1215, 0.2275], ["O", 0.8968, 0.0415, 0.6931], ["O", 0.984, 0.7199, 0.447], ["Si", 0.4364, 0.7173, 0.5666], ["O", 0.3105, 0.0837, 0.3068], ["Si", 0.7162, 0.1085, 0.3407], ["O", 0.9868, 0.6925, 0.7825], ["H", 0.7447, 0.2971, 0.1919], ["H", 0.3618, 0.3768, 0.1923], ["H", 0.0389, 0.0805, 0.227], ["H", 0.0096, 0.6099, 0.183], ["H", 0.8881, 0.0532, 0.8544], ["H", 0.607, 0.8993, 0.8989], ["H", 0.0757, 0.6518, 0.877], ["H", 0.1576, 0.304, 0.8598]]}, "definitions": "The barrier for holes is the channel's valence edge less the insulator's, and that for electrons is the insulator's conduction edge less the channel's. By our own rule, the glass's valence edge passes over one filled level for every 20 anions, which in oxides usually puts it 0.2 to 0.7 eV under the highest, and with nitrogen can put it further. Its conduction edge passes over up to as many empty levels that are spread over fewer than ten atoms.", "notes_on_the_results": {"why_null": "The main method's barriers for electrons are left null, as their mean misses the measurements on this pair by over 1 eV. So are any other method's that miss by as much, and any estimate that is made from them. Those for holes share the same line-up and weren't compared, so they're doubtful too."}, "run_times": ["r²SCAN and HSE06 on the channel in our DFT code, 2 runs (3 to 12 atoms): 8 to 30 s each on 16 vCPUs (AMD EPYC, Intel Xeon).", "melt, quench and vibrations of the glass with PET-MAD, 6 runs (117 atoms): 2,438 to 2,602 s each on 4 vCPUs (AMD EPYC).", "r²SCAN relaxation of the glass in our DFT code, 6 runs (117 atoms): 114 to 294 s each on 16 vCPUs (AMD EPYC, Intel Xeon).", "levels of the glass in our DFT code, once with HSE06 and twice with dielectric-dependent PBE0, 6 runs (117 atoms): 205 to 374 s each on 16 vCPUs (AMD EPYC, Intel Xeon).", "melt and quench of the film with PET-MAD, 16 runs (138 atoms): 1,742 to 2,291 s each on 4 vCPUs (AMD EPYC).", "relaxation of the sheet on the film with PET-MAD and D3, 16 runs (174 atoms): 276 to 835 s each on 4 vCPUs (AMD EPYC).", "r²SCAN+rVV10 relaxation of the stack in our DFT code, 16 runs (174 atoms): 51 to 294 s each on 16 vCPUs (AMD EPYC, Intel Xeon)."]}